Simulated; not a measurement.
{"series": "Ions by the loss of X from IX, in the gas", "what_changes": "the ligand X", "about": "These values are gathered from the members' own records, and the series may have further members that aren't given here. A pair of members is compared in the methods that have both. The methods disagree on it if two put it in opposite orders, each by more than any stated margin, and it's otherwise too close to tell if one is within that margin. Signs are counted likewise. A percentage is null where the mean size is within the margin. Agreement between methods doesn't show that they're right.", "quantities": [{"quantity": "the threshold at 0 K of dissociative attachment, with the electron on what is lost, in eV", "methods_and_checks": ["A threshold is the least energy that an electron has to bring for the parts at rest, with no barrier or resonance calculated, and a negative one means that the step gives out energy. Single points in PySCF, in a triple-zeta basis with diffuse functions (quadruple zeta for CCSD(T)), on ωB97X-D3(BJ) structures, with a shared spin–orbit shift and, unless the value is vertical, zero-point energy. A member may never have been made. Each ion has the lowest form that any start reached. Other isomers weren't searched for, and may lie lower. Thresholds of attachment aren't checked against measurements."], "members": [{"member": "e⁻ + HI → I + H⁻ (X = H)", "ωB97M-V": 2.16, "PBE0-D3(BJ)": 2.35, "r²SCAN-D4": 2.3, "B2GP-PLYP-D3(BJ)": 2.36, "CCSD(T)": 2.24}, {"member": "e⁻ + IF → I + F⁻ (X = F)", "ωB97M-V": -0.68, "PBE0-D3(BJ)": -0.6, "r²SCAN-D4": -0.6, "B2GP-PLYP-D3(BJ)": -0.76, "CCSD(T)": -0.64}, {"member": "e⁻ + ICl → I + Cl⁻ (X = Cl)", "ωB97M-V": -1.55, "PBE0-D3(BJ)": -1.39, "r²SCAN-D4": -1.47, "B2GP-PLYP-D3(BJ)": -1.54, "CCSD(T)": -1.49}, {"member": "e⁻ + IBr → I + Br⁻ (X = Br)", "ωB97M-V": -1.63, "PBE0-D3(BJ)": -1.47, "r²SCAN-D4": -1.54, "B2GP-PLYP-D3(BJ)": -1.59, "CCSD(T)": -1.59}], "agreement": {"margin": 0.05, "all methods": {"on_each_member's_sign": {"agree": 4, "disagree": 0}, "on_each_pair's_order": {"agree": 5, "disagree": 0, "too_close_to_tell": 1}}, "PBE0-D3(BJ) against ωB97M-V": {"on_each_member's_sign": {"agree": 4, "disagree": 0}, "on_each_pair's_order": {"agree": 6, "disagree": 0}, "mean_difference": 0.148, "mean_absolute_difference_as_percent_of_the_mean_size": 9.8, "mean_absolute_difference_in_changes_between_members_as_percent_of_their_mean_size": 2.7}, "r²SCAN-D4 against ωB97M-V": {"on_each_member's_sign": {"agree": 4, "disagree": 0}, "on_each_pair's_order": {"agree": 6, "disagree": 0}, "mean_difference": 0.0975, "mean_absolute_difference_as_percent_of_the_mean_size": 6.5, "mean_absolute_difference_in_changes_between_members_as_percent_of_their_mean_size": 1.6}, "B2GP-PLYP-D3(BJ) against ωB97M-V": {"on_each_member's_sign": {"agree": 4, "disagree": 0}, "on_each_pair's_order": {"agree": 5, "disagree": 0, "too_close_to_tell": 1}, "mean_difference": 0.0425, "mean_absolute_difference_as_percent_of_the_mean_size": 5.5, "mean_absolute_difference_in_changes_between_members_as_percent_of_their_mean_size": 7.1}, "CCSD(T) against ωB97M-V": {"on_each_member's_sign": {"agree": 4, "disagree": 0}, "on_each_pair's_order": {"agree": 6, "disagree": 0}, "mean_difference": 0.055, "mean_absolute_difference_as_percent_of_the_mean_size": 3.7, "mean_absolute_difference_in_changes_between_members_as_percent_of_their_mean_size": 1.1}}}, {"quantity": "the threshold at 0 K of dissociative ionisation, in eV", "methods_and_checks": ["A threshold is the least energy that an electron has to bring for the parts at rest, with no barrier or resonance calculated, and a negative one means that the step gives out energy. Single points in PySCF, in a triple-zeta basis with diffuse functions (quadruple zeta for CCSD(T)), on ωB97X-D3(BJ) structures, with a shared spin–orbit shift and, unless the value is vertical, zero-point energy. A member may never have been made. Each ion has the lowest form that any start reached. Other isomers weren't searched for, and may lie lower. The check that follows covers only the members that are marked as within it. On 16 measured thresholds of dissociative ionisation (of halomethanes, three hydrides and three carbonyls), ωB97M-V is off by a mean of 0.25 eV (2.1%), which passes the limit of 3% that was set beforehand, as do its trends."], "members": [{"member": "e⁻ + HI → I⁺ + H + 2 e⁻ (X = H)", "ωB97M-V": 13.25, "PBE0-D3(BJ)": 13.3, "r²SCAN-D4": 13.36, "B2GP-PLYP-D3(BJ)": 13.13, "CCSD(T)": 13.22}, {"member": "e⁻ + IF → I⁺ + F + 2 e⁻ (X = F)", "ωB97M-V": 12.98, "PBE0-D3(BJ)": 12.98, "r²SCAN-D4": 13.07, "B2GP-PLYP-D3(BJ)": 12.86, "CCSD(T)": 12.96}, {"member": "e⁻ + ICl → I⁺ + Cl + 2 e⁻ (X = Cl)", "ωB97M-V": 12.36, "PBE0-D3(BJ)": 12.49, "r²SCAN-D4": 12.49, "B2GP-PLYP-D3(BJ)": 12.23, "CCSD(T)": 12.29}, {"member": "e⁻ + IBr → I⁺ + Br + 2 e⁻ (X = Br)", "ωB97M-V": 11.93, "PBE0-D3(BJ)": 12.16, "r²SCAN-D4": 12.17, "B2GP-PLYP-D3(BJ)": 11.91, "CCSD(T)": 11.93}], "agreement": {"margin": 0.05, "all methods": {"on_each_member's_sign": {"agree": 4, "disagree": 0}, "on_each_pair's_order": {"agree": 6, "disagree": 0}}, "PBE0-D3(BJ) against ωB97M-V": {"on_each_member's_sign": {"agree": 4, "disagree": 0}, "on_each_pair's_order": {"agree": 6, "disagree": 0}, "mean_difference": 0.103, "mean_absolute_difference_as_percent_of_the_mean_size": 0.8, "mean_absolute_difference_in_changes_between_members_as_percent_of_their_mean_size": 16.8}, "r²SCAN-D4 against ωB97M-V": {"on_each_member's_sign": {"agree": 4, "disagree": 0}, "on_each_pair's_order": {"agree": 6, "disagree": 0}, "mean_difference": 0.143, "mean_absolute_difference_as_percent_of_the_mean_size": 1.1, "mean_absolute_difference_in_changes_between_members_as_percent_of_their_mean_size": 10.3}, "B2GP-PLYP-D3(BJ) against ωB97M-V": {"on_each_member's_sign": {"agree": 4, "disagree": 0}, "on_each_pair's_order": {"agree": 6, "disagree": 0}, "mean_difference": -0.0975, "mean_absolute_difference_as_percent_of_the_mean_size": 0.8, "mean_absolute_difference_in_changes_between_members_as_percent_of_their_mean_size": 7.2}, "CCSD(T) against ωB97M-V": {"on_each_member's_sign": {"agree": 4, "disagree": 0}, "on_each_pair's_order": {"agree": 6, "disagree": 0}, "mean_difference": -0.03, "mean_absolute_difference_as_percent_of_the_mean_size": 0.2, "mean_absolute_difference_in_changes_between_members_as_percent_of_their_mean_size": 4.8}}}, {"quantity": "the threshold at 0 K of dissociative attachment, with the electron on what remains, in eV", "methods_and_checks": ["A threshold is the least energy that an electron has to bring for the parts at rest, with no barrier or resonance calculated, and a negative one means that the step gives out energy. Single points in PySCF, in a triple-zeta basis with diffuse functions (quadruple zeta for CCSD(T)), on ωB97X-D3(BJ) structures, with a shared spin–orbit shift and, unless the value is vertical, zero-point energy. A member may never have been made. Each ion has the lowest form that any start reached. Other isomers weren't searched for, and may lie lower. Thresholds of attachment aren't checked against measurements."], "members": [{"member": "e⁻ + HI → I⁻ + H (X = H)", "ωB97M-V": 0.0, "PBE0-D3(BJ)": -0.03, "r²SCAN-D4": -0.03, "B2GP-PLYP-D3(BJ)": -0.05, "CCSD(T)": 0.02}, {"member": "e⁻ + IF → I⁻ + F (X = F)", "ωB97M-V": -0.27, "PBE0-D3(BJ)": -0.35, "r²SCAN-D4": -0.31, "B2GP-PLYP-D3(BJ)": -0.32, "CCSD(T)": -0.23}, {"member": "e⁻ + ICl → I⁻ + Cl (X = Cl)", "ωB97M-V": -0.89, "PBE0-D3(BJ)": -0.84, "r²SCAN-D4": -0.9, "B2GP-PLYP-D3(BJ)": -0.95, "CCSD(T)": -0.9}, {"member": "e⁻ + IBr → I⁻ + Br (X = Br)", "ωB97M-V": -1.32, "PBE0-D3(BJ)": -1.17, "r²SCAN-D4": -1.22, "B2GP-PLYP-D3(BJ)": -1.27, "CCSD(T)": -1.26}], "agreement": {"margin": 0.05, "all methods": {"on_each_member's_sign": {"agree": 3, "disagree": 0, "too_close_to_tell": 1}, "on_each_pair's_order": {"agree": 6, "disagree": 0}}, "PBE0-D3(BJ) against ωB97M-V": {"on_each_member's_sign": {"agree": 3, "disagree": 0, "too_close_to_tell": 1}, "on_each_pair's_order": {"agree": 6, "disagree": 0}, "mean_difference": 0.0225, "mean_absolute_difference_as_percent_of_the_mean_size": 12.5, "mean_absolute_difference_in_changes_between_members_as_percent_of_their_mean_size": 16.8}, "r²SCAN-D4 against ωB97M-V": {"on_each_member's_sign": {"agree": 3, "disagree": 0, "too_close_to_tell": 1}, "on_each_pair's_order": {"agree": 6, "disagree": 0}, "mean_difference": 0.005, "mean_absolute_difference_as_percent_of_the_mean_size": 7.3, "mean_absolute_difference_in_changes_between_members_as_percent_of_their_mean_size": 9.6}, "B2GP-PLYP-D3(BJ) against ωB97M-V": {"on_each_member's_sign": {"agree": 3, "disagree": 0, "too_close_to_tell": 1}, "on_each_pair's_order": {"agree": 6, "disagree": 0}, "mean_difference": -0.0275, "mean_absolute_difference_as_percent_of_the_mean_size": 8.5, "mean_absolute_difference_in_changes_between_members_as_percent_of_their_mean_size": 7.2}, "CCSD(T) against ωB97M-V": {"on_each_member's_sign": {"agree": 3, "disagree": 0, "too_close_to_tell": 1}, "on_each_pair's_order": {"agree": 6, "disagree": 0}, "mean_difference": 0.0275, "mean_absolute_difference_as_percent_of_the_mean_size": 5.2, "mean_absolute_difference_in_changes_between_members_as_percent_of_their_mean_size": 5.0}}}]}